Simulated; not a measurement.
{"formula": "Be2CoCl6", "space_group": "C2/c", "property": "Bader charges", "method": {"name": "r²SCAN+U (U = 2.3 eV on Co), with Bader's analysis of the density", "program": "our DFT code", "known_error": "In our tests on over 100 crystals, our DFT code's and VASP's mean charges of an element differed by 0.01 e in the median, and by about 0.3 e at most, in perchlorates, where our DFT code's match a calculation with all the electrons."}, "notes": ["Sites are numbered by element in the order of the structure's list, and are given only where an element's atoms differ by 0.05 e or more.", "A Bader charge is not an oxidation state: in a salt it's usually smaller, and in an alloy it also counts how the atoms share the space.", "Our own script averages the atoms' charges, and gives any maximum of the density on a bond between two like atoms of a non-metal or metalloid to those atoms.", "The remaining notes are on the crystal's structure and ground state.", "In our tests on five chlorides and bromides, the gap in r²SCAN with a U was up to 1.5 eV too narrow.", "r²SCAN+U can choose the wrong magnetic order, or give one to a crystal that really has none."], "values": {"mean_charges_e": {"Be": 1.73, "Co": 1.26, "Cl": -0.78}, "charges_of_unlike_sites_e": {"Cl1": -0.75, "Cl2": -0.74, "Cl3": -0.86}, "mean_basin_volumes_Å3": {"Be": 1.8, "Co": 12.8, "Cl": 31.4}}, "structure": {"cell": {"a": 12.386, "b": 12.6, "c": 5.792, "beta": 114.19}, "sites": [["Be", "8f", 0.2207, 0.0774, 0.3277], ["Co", "4e", 0, 0.2875, 0.25], ["Cl", "8f", 0.1071, 0.3926, 0.5915], ["Cl", "8f", 0.1196, 0.1958, 0.1069], ["Cl", "8f", 0.1806, 0.0639, 0.6335]], "relaxed_in": "r²SCAN+U (U = 2.3 eV on Co)", "starting_structure": "a calculated one from the Alexandria database"}, "ground_state": {"method": "r²SCAN+U", "program": "our DFT code", "energy_above_hull_meV_per_atom": 32, "magnetic_order": "antiferromagnetic"}, "run_times": {"this_property": ["Our DFT code, r²SCAN+U single point with Bader charges (18 atoms, 90 k-points, spin-polarised): 30 s on 16 vCPUs (AMD EPYC)."]}}